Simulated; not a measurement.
{"formula": "Bi2Se2S", "space_group": "R3m", "property": "relaxed structure and formation energy", "method": {"name": "r²SCAN+rVV10", "program": "dft", "known_error": "On layered crystals in our tests, it missed measured formation enthalpies by 0.08 eV per atom and volumes by 1.9% on average. Its competing phases and elements may have used any of our builds. Put on one zero, their energies agreed within 0.13 meV per atom in nine of ten, but about one magnetic run in fifty ended in another state."}, "notes": ["A learned potential took the relaxation's first steps, and DFT finished it. No distortion of lower symmetry was looked for, except any that an order of spins or orbitals brings, so the crystal may be unstable against one.", "The values with spin–orbit coupling rest on a further run, with no atom moved. All the others leave it out. In our tests on four compounds of Pb, formation energies lay 0.12 eV per atom below measured enthalpies on average without the coupling, and 0.03 below with it.", "The hull is built from a list of measured and predicted phases of these elements, in the same method. Most of those were relaxed by a learned potential and then loosely by DFT, which in a few left the potential's cell as it was.", "Without spin–orbit coupling, which lowers free atoms of Tl, Pb, Bi and Po, the cohesive energy is too high.", "A label such as Bi1 counts that element's sites, in the structure's order.", "The formation energy is relative to rhombohedral Bi, trigonal Se and orthorhombic S₈.", "Its two gaps alone don't show whether spin–orbit coupling has inverted the bands.", "Without spin–orbit coupling, the gap in r²SCAN+rVV10 of a compound of Pb, Bi or Po can be far wider than the real one, as it is in PbTe and Bi₂Te₃.", "With spin–orbit coupling a gap in r²SCAN+rVV10 is usually too narrow, unless the bands are inverted, so it needn't be nearer the real one than the gap without."], "structure": {"cell": {"a": 4.104, "c": 28.899}, "sites": [["Bi", "3a", 0, 0, 0], ["Bi", "3a", 0, 0, 0.1981], ["Se", "3a", 0, 0, 0.3876], ["Se", "3a", 0, 0, 0.5985], ["S", "3a", 0, 0, 0.8168]], "relaxed_in": "r²SCAN+rVV10", "before_relaxation": {"source": "a calculated one from the Open Quantum Materials Database", "space_group": "R3m", "cell": {"a": 4.146, "c": 29.831}, "sites": [["Bi", "3a", 0, 0, 0], ["Bi", "3a", 0, 0, 0.201], ["Se", "3a", 0, 0, 0.3866], ["Se", "3a", 0, 0, 0.6001], ["S", "3a", 0, 0, 0.8208]]}}, "values": {"formation_energy_eV_per_atom": -0.423, "energy_above_hull_meV_per_atom": 23, "cohesive_energy_eV_per_atom": 3.14, "band_gap_eV": 0.87, "gap_is_direct": true, "least_direct_gap_eV": 0.87, "density_g_per_cm3": 7.19, "volume_Å3_per_atom": 28.1, "magnetic_order": "none", "formation_energy_with_spin_orbit_eV_per_atom": -0.31, "band_gap_with_spin_orbit_eV": 0.22, "least_direct_gap_with_spin_orbit_eV": 0.22, "dimensions_of_bonding": 2, "is_polar": true, "nearest_neighbours_Å": {"Bi–S": 2.75, "Bi–Se": 2.84}, "neighbours": {"Bi1": "6 Se (3 at 2.84 and 3 at 3.08 Å) [BiSe₆ octahedron, angles 84 to 92°]", "Bi2": "3 S at 2.75 Å and 3 Se at 3.06 Å [BiS₃Se₃ octahedron, angles 84 to 97°]", "Se1": "3 Bi at 2.84 Å", "Se2": "6 Bi (3 at 3.06 and 3 at 3.08 Å)", "S": "3 Bi at 2.75 Å"}, "lowest_mixture_of_other_formulas": [{"formula": "Bi2Se3", "space_group": "R-3m", "share_of_atoms": 0.667, "formation_energy_eV_per_atom": -0.439, "structure_is_from": "the Materials Project"}, {"formula": "Bi2S3", "space_group": "Pnma", "share_of_atoms": 0.333, "formation_energy_eV_per_atom": -0.454, "structure_is_from": "the Materials Project"}], "energy_above_that_mixture_meV_per_atom": 21}, "notes_on_the_results": {"notes": ["Through its 6 Se, Bi1 shares edges with 9 Bi, and corners with 3 Bi (Bi–Se–Bi 180°). Through its 3 Se and 3 S, Bi2 shares edges with 9 Bi, and corners with 3 Bi (Bi–Se–Bi 180°).", "The strongest bonds, judged by their lengths, form layers, and the shortest contact between those is Se–S at 3.64 Å.", "The crystal lies 23 meV per atom above another structure of this formula, one built by analogy with a form of Bi₂Te₂S, in space group R-3m. That structure has a formation energy of −0.445 eV per atom and 28.0 Å³ per atom, and is listed with 5 atoms in its primitive cell. On its own mesh of k-points, that structure's gap is 0.6 eV in r²SCAN+rVV10 (a full calculation, which looks between those k-points, may find it up to 1 eV narrower, or closed).", "No moments survive from a start with parallel spins.", "The band gap is direct, at Γ."]}, "run_times": {"relaxation_and_ground_state": ["The learned potential PET-MAD, first guess at the structure, which DFT may not use (5 atoms): 16 s on 4 vCPUs (AMD EPYC).", "r²SCAN+rVV10 single point, 2 runs (5 atoms, 100 k-points): 6 s and 7 s (spin-polarised) on 4 vCPUs (AMD EPYC).", "r²SCAN+rVV10 relaxation (5 atoms, 121 k-points, 6 steps): 11 s on 4 vCPUs (AMD EPYC).", "r²SCAN+rVV10 relaxation (5 atoms, 338 k-points, 5 steps): 12 s on 16 vCPUs (Intel Xeon).", "r²SCAN+rVV10 single point with band energies, 2 runs (5 atoms, 200 k-points): 5 s (bands at 7 k-points) and 15 s (bands at 104 k-points) on 4 vCPUs (AMD EPYC).", "r²SCAN+rVV10+SOC single point with band energies (5 atoms, 100 k-points, bands at 9 k-points): 14 s on 4 vCPUs (AMD EPYC).", "r²SCAN+rVV10+SOC single point with band energies (5 atoms, 100 k-points, with a search for the band edges over many further k-points): 11 s on 16 vCPUs (AMD EPYC).", "Together these used 11 vCPU-minutes."]}}